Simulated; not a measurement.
{"formula": "C12H13NO3", "space_group": "P2_1", "property": "spin–orbit splittings at the band edges", "method": {"name": "r²SCAN with spin–orbit coupling", "program": "dft", "known_error": "In our tests on 11 semiconductors with no atom heavier than tellurium, r²SCAN's split-off energies were typically 5% under the measured ones (in Carrier and Wei, arXiv:cond-mat/0403409), while its gaps are usually too narrow, and its spin splittings have had only one test against measurement (Sakano et al., arXiv:1205.3005)."}, "notes": ["The bands, and so the gap, were made self-consistent with spin–orbit coupling, with no atom moved.", "Coordinates of k are in the reciprocal axes of the conventional cell.", "The remaining notes are on the crystal's structure and ground state.", "In a crystal of molecules, the gap in r²SCAN+rVV10 was typically 35 to 45% narrower than by G₀W₀ in our tests."], "structure": {"cell": {"a": 8.174, "b": 5.08, "c": 12.363, "beta": 99.88}, "sites": [["C", "2a", 0.0275, 0, 0.1281], ["C", "2a", 0.132, 0.7226, 0.6283], ["C", "2a", 0.1581, 0.6807, 0.5217], ["C", "2a", 0.1869, 0.8838, 0.104], ["C", "2a", 0.2034, 0.9383, 0.6878], ["C", "2a", 0.2542, 0.8565, 0.4727], ["C", "2a", 0.2786, 0.7986, 0.3587], ["C", "2a", 0.3, 0.1134, 0.6393], ["C", "2a", 0.3247, 0.0747, 0.532], ["C", "2a", 0.3454, 0.1619, 0.0149], ["C", "2a", 0.3446, 0.9568, 0.1872], ["C", "2a", 0.4104, 0.1969, 0.1353], ["H", "2a", -0.0112, 0.8942, 0.1961], ["H", "2a", 0.0711, 0.4768, 0.9425], ["H", "2a", 0.0405, 0.2091, 0.1488], ["H", "2a", 0.055, 0.5864, 0.6644], ["H", "2a", 0.1036, 0.5131, 0.475], ["H", "2a", 0.1747, 0.6713, 0.0938], ["H", "2a", 0.1853, 0.9708, 0.7717], ["H", "2a", 0.3048, 0.1918, 0.3231], ["H", "2a", 0.3547, 0.2827, 0.685], ["H", "2a", 0.3593, 0.3787, 0.1636], ["H", "2a", 0.4001, 0.2132, 0.4953], ["H", "2a", 0.4326, 0.7954, 0.1888], ["H", "2a", 0.455, 0.7138, 0.8502], ["O", "2a", 0.2207, 0.9843, 0.9997], ["O", "2a", 0.2646, 0.5722, 0.3204], ["O", "2a", 0.3875, 0.2726, 0.9379], ["N", "2a", 0.3164, 1.0029, 0.2979]], "relaxed_in": "r²SCAN+rVV10", "starting_structure": "a measured one from the Crystallography Open Database"}, "values": {"r²SCAN_gap_without_the_coupling_eV": 4.05, "r²SCAN_gap_with_the_coupling_eV": 4.05, "valence_top_at": "zone-boundary point k = (0.5, 0.5, 0)", "conduction_bottom_at": "near k = (0, 0.42, 0.5)", "valence_spin_splitting_meV": 0, "conduction_spin_splitting_meV": 0}, "ground_state": {"method": "r²SCAN+rVV10", "program": "dft", "energy_above_hull_meV_per_atom": 158, "magnetic_order": "none"}, "notes_on_the_results": {"notes": ["Without the coupling, neither edge is a threefold level that lies clear of the other bands, so no split-off energy is given.", "Spins at the valence edge: the band's two branches lie within 1 meV of each other. At the zone-boundary point k = (0.5, 0.5, 0) the level is fourfold, or nearly, so no one linear coefficient describes it. In the directions that were tried, a step of 0.004 Å⁻¹ parts the two levels nearest the gap as an α of up to 0.08 eV Å would, which doesn't count.", "Spins at the conduction edge: the band's two branches lie within 1 meV of each other. The edge lies 0.103 Å⁻¹ from the zone-boundary point k = (0, 0.5, 0.5), where time reversal makes them meet, and 16 meV lower than the band there. That is more than the splitting, so the edge has been moved by something else, and no linear coefficient describes it.", "The remaining notes are on the crystal's structure and ground state.", "Its volume ends 5% smaller than in the measured structure from which it began. The calculation leaves out thermal and zero-point expansion."]}, "run_times": {"this_property": ["r²SCAN single point, 2 runs (58 atoms): 8 s (18 k-points) and 11 s (80 k-points) on 16 vCPUs.", "r²SCAN single point with band energies, 6 runs (58 atoms, 18 k-points): from 9 s (bands at 30 k-points) to 30 s (bands at 62 k-points) on 16 vCPUs, summing to 91 s.", "r²SCAN+SOC single point with band energies (58 atoms, 18 k-points, with a search for the band edges over many further k-points): 86 s on 16 vCPUs (AMD EPYC).", "Together these used 52 vCPU-minutes."]}}